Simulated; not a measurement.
{"subject": "A step of wet etching: the Si–H bond of Si(SiH₃)(NH₂)(OH)–H, attacked in water by OH⁻, with 3 further water molecules", "context": "The cluster is a free molecule that stands for one site of silicon with nitrogen, with no lattice to hold it. The etchant is met in TMAH, KOH and ammonia baths. Clusters and etchants are crossed systematically, so this needn't be a workable etch, and one step's rate isn't a film's etch rate.", "cluster_smiles": "N[Si:1](O)([SiH3])[H:2]", "etchant_smiles": "[OH-:3]", "numbered_atoms": "1 is the centre, 2 leaves it, and 3 or an atom like it attacks. Protons on N, O, S and halogens are free to move, so the names are of the starting forms.", "total_charge": -1, "method": {"search": "A learned potential (OrbMol-v2), with a correction for the solvent that we fitted to DFT, searched at random for the complexes, intermediates and saddles, with protons passing directly or by way of the other molecules. It kept only paths on which the named etchant breaks the named bond, though a water may bind the centre too, and which leave the cluster's other bonds whole. So an attack by another of the molecules, on another bond or on a capping group may be faster. Most of that search ran on a quicker network that we taught to copy the potential, which then refined the lowest. All structures are closed shells, so no path by way of radicals, or of the solid's own electrons and holes, was searched.", "structures_and_vibrations": "B3LYP-D4 in PySCF, in a C-PCM continuum of water with SMD's radii (but at least 2 Å for metals), then converged the lowest candidates, followed each saddle downhill to both its ends by relaxations in short steps, and gave the vibrations, by differences of its forces. Its basis is def2-SVP on H to F, and def2-TZVP on heavier atoms without the main groups' f functions, with diffuse functions on N, chalcogens and halogens. Every structure, vibration and energy here is from DFT or beyond. ", "energies": "Final energies are single points by PySCF, in the def2-TZVPD basis with density fitting, in SMD's continuum of water at 25 °C, with SMD18's radii for Br and I and at least 2 Å for each metal. Elements past Kr have def2's scalar-relativistic core potentials, and there is no other relativity, no spin–orbit coupling and no counterpoise correction. The second continuum is C-PCM, with 1.2 times the van der Waals radii (1.32 Å for H, and at least 2.4 Å for metals) and no surface tensions. The values in a vacuum are on the same structures. There most ions with two or more negative charges don't bind their last electrons, which only the basis holds in. CCSD(T) is a composite estimate of its basis limit in a vacuum, with ωB97M-V's solvation energy added: Hartree–Fock in quadruple zeta, MP2's correlation extrapolated from triple and quadruple zeta (both by PySCF), and Psi4's DLPNO-CCSD(T) less its local MP2 in triple zeta, with its normal cut-offs, but for a tight one on pairs and looser ones on triples. The bases are jun-cc-pV(n+d)Z for H, B to F and Al to Cl, cc-pwCVnZ for the d block, and aug-cc-pwCVnZ less its highest diffuse shell for the heavier p block, with core potentials from Cu on. The d block's outer cores and the heavier p block's d shells are correlated, and other cores are frozen. On 14 small reactions of ours, the local approximation was 0.014 eV (0.6% of their mean size) from canonical CCSD(T) on average, and at most 0.04 eV (3%), and bound every complex a little too weakly.", "charges_and_bond_orders": "Charges, Wiberg's bond orders (both in intrinsic atomic orbitals) and frontier levels are ωB97M-V's in SMD. Atoms are numbered by their lines in that point's own structure, and angles are in degrees.", "free_energies": "A free energy adds to each method's energy the zero-point and thermal terms of a rigid rotor and harmonic oscillator, with Grimme's free-rotor entropy for soft modes, at 1 mol/L. Each state is the lowest arrangement that was found for it, with no symmetry number or entropy of conformers, so values are for one bond. Changes of conformer and of hydrogen bonds, the moves of protons away from an intermediate's centre or within the reactants' and products' complexes, and a metal's uptake of water are all taken to be fast.", "barriers_and_rates": "The barrier is the largest rise in free energy along the path, from the separate reactants, their complex, or any intermediate that is reached before that rise's top. B3LYP-D4, with estimated thermal terms, judges which minima off the path are so reached. But where such a minimum seemed deep enough to raise the barrier, and its way in lay within about 30 kJ/mol of that top, ωB97M-V at 25 °C settles it for all methods. Every method's barrier is along the path that is lowest by ωB97M-V, which needn't be its own lowest. Rates are Eyring's, with no tunnelling or recrossing. The continuum is that of pure water at 25 °C at every temperature, which is a rough stand-in for a hot or concentrated bath, and its own entropy is counted in the energy. Bringing molecules together costs a gas's entropy here, so a barrier from the separate reactants probably grows too fast with temperature, by roughly 15 kJ/mol in 100 K, and these rates give no reliable activation energy."}, "known_errors": "These calculations missed their check against measurements, in every method. On 31 measured rates of molecules in water, ωB97M-V's barriers are 13 kJ/mol (17%) off on average, which is over a hundredfold in rate. It orders 49 of 53 clearly different pairs of molecules' rates rightly, but its differences are about as far off as the measured ones are large. Against 19 etch rates of Si, Ge and their compounds, each taken as one site's barrier, it's 27 kJ/mol (30%) off, and orders only 16 of 21 clear pairs rightly, so it doesn't predict selectivities. Its 22 activation energies are 30 kJ/mol (51%) too low on average. No molecule tested an oxidation, fluoride's attack on Si, or any bond of Si or Ge but Si–O, and nothing tested HfO₂, ZrO₂, a low-k film or any III–V compound but AlN. For Si–Si and Si–H bonds, ωB97M-V's barriers are 4 kJ/mol (5%) off on average against five etch rates of silicon, in baths with no oxidant. Water's own path also runs in such a bath, so a barrier above water's doesn't mean that this etchant slows the step. In our own tests, three new searches in place of the one, with an earlier and less thorough way of following them up, moved 102 barriers by 4 kJ/mol (6%) on average, 13 of them by over 10, and by at most 26. Converging and vibrating the structures again in a triple-zeta basis on every atom moved 21 smaller cases' barriers by 1.2 kJ/mol (1.4%) on average, and by at most 4. The forces leave out the grid's response. Adding it, on a finer grid, moved 34 structures' free energies by 0.3 kJ/mol on average (0.4% of a typical barrier), and by at most 3.", "separate_reactants": {"about": "The zero of every level is the cluster alone at 1 mol/L, and the etchant together with its waters at 1 mol/L, each in the continuum.", "cluster": {"centre": "Si2", "centre's_charge": 1.16, "centre's_neighbours": [{"atoms": "Si2–H7", "group": "H, which leaves", "length_ang": 1.481, "bond_order": 0.9, "charge": -0.18}, {"atoms": "Si2–N1", "group": "NH₂", "length_ang": 1.712, "bond_order": 0.89, "charge": -1.04, "hydrogen_bonds_accepted": 0, "angle_from_the_leaving_atom": 108}, {"atoms": "Si2–O3", "group": "OH", "length_ang": 1.674, "bond_order": 0.71, "charge": -0.92, "hydrogen_bonds_accepted": 0, "angle_from_the_leaving_atom": 102}, {"atoms": "Si2–Si4", "group": "SiH₃", "length_ang": 2.35, "bond_order": 0.94, "charge": 0.32, "angle_from_the_leaving_atom": 114}], "highest_filled_eV": -9.771, "lowest_empty_eV": 0.969}, "etchant_with_its_waters": {"molecules": "OH⁻ + 3 H₂O", "highest_filled_eV": -9.85}}, "mechanism": "associative: the centre takes a new group, and the bond breaks afterwards", "lowest_path_found": [{"point": "the reactants' complex", "molecules": "Si₂H₆NO⁻ + 4 H₂O", "free_energy_at_25_C_kJ_per_mol": {"ωB97M-V": -4.8, "PBE0-D3(BJ)": -6.8, "r²SCAN-D4": -12.2, "LC-ωPBE-D3(BJ)": 0.0, "CCSD(T)": -7.2, "ωB97M-V in C-PCM": -4.7}, "energy_without_thermal_terms_by_ωB97M-V_kJ_per_mol": -73.3, "centre": "Si2", "centre's_charge": 1.17, "centre's_neighbours": [{"atoms": "Si2–H5", "group": "H, which leaves", "length_ang": 1.498, "bond_order": 0.86, "charge": -0.22}, {"atoms": "Si2–N1", "group": "NH₂", "length_ang": 1.758, "bond_order": 0.75, "charge": -1.02, "hydrogen_bonds_accepted": 1, "angle_from_the_leaving_atom": 103}, {"atoms": "Si2–O3", "group": "O", "length_ang": 1.609, "bond_order": 0.92, "charge": -1.04, "hydrogen_bonds_accepted": 3, "angle_from_the_leaving_atom": 113}, {"atoms": "Si2–Si4", "group": "SiH₃", "length_ang": 2.363, "bond_order": 0.9, "charge": 0.27, "angle_from_the_leaving_atom": 108}]}, {"point": "saddle 1", "what": "Between the two ends of its descents, Si2–O6 forms and H12 moves from O6 to O3.", "unstable_mode_per_cm": "142i", "that_mode_mostly_changes": ["Si2–O6"], "free_energy_at_25_C_kJ_per_mol": {"ωB97M-V": 39.7, "PBE0-D3(BJ)": 42.4, "r²SCAN-D4": 35.5, "LC-ωPBE-D3(BJ)": 46.7, "CCSD(T)": 44.1, "ωB97M-V in C-PCM": 37.7}, "energy_without_thermal_terms_by_ωB97M-V_kJ_per_mol": -32.6, "centre": "Si2", "centre's_charge": 1.16, "centre's_neighbours": [{"atoms": "Si2–H5", "group": "H, which leaves", "length_ang": 1.503, "bond_order": 0.85, "charge": -0.23}, {"atoms": "Si2–N1", "group": "NH₂", "length_ang": 1.745, "bond_order": 0.78, "charge": -1.0, "hydrogen_bonds_accepted": 1, "angle_from_the_leaving_atom": 100}, {"atoms": "Si2–O3", "group": "OH", "length_ang": 1.675, "bond_order": 0.73, "charge": -0.92, "hydrogen_bonds_accepted": 0, "angle_from_the_leaving_atom": 98}, {"atoms": "Si2–Si4", "group": "SiH₃", "length_ang": 2.34, "bond_order": 0.92, "charge": 0.31, "angle_from_the_leaving_atom": 107}, {"atoms": "Si2–O6", "group": "OH", "length_ang": 2.471, "bond_order": 0.15, "charge": -0.93, "hydrogen_bonds_accepted": 2, "angle_from_the_leaving_atom": 176}]}, {"point": "intermediate 1", "what": "an adduct", "molecules": "Si₂H₈NO₂⁻ + 3 H₂O", "free_energy_at_25_C_kJ_per_mol": {"ωB97M-V": 16.1, "PBE0-D3(BJ)": 20.1, "r²SCAN-D4": 15.3, "LC-ωPBE-D3(BJ)": 24.1, "CCSD(T)": 17.4, "ωB97M-V in C-PCM": 13.0}, "energy_without_thermal_terms_by_ωB97M-V_kJ_per_mol": -65.8, "centre": "Si2", "centre's_charge": 1.19, "centre's_neighbours": [{"atoms": "Si2–H5", "group": "H, which leaves", "length_ang": 1.493, "bond_order": 0.84, "charge": -0.23}, {"atoms": "Si2–N1", "group": "NH₂", "length_ang": 1.778, "bond_order": 0.72, "charge": -0.99, "hydrogen_bonds_accepted": 1, "angle_from_the_leaving_atom": 120}, {"atoms": "Si2–O3", "group": "OH", "length_ang": 1.827, "bond_order": 0.51, "charge": -0.92, "hydrogen_bonds_accepted": 1, "angle_from_the_leaving_atom": 86}, {"atoms": "Si2–Si4", "group": "SiH₃", "length_ang": 2.367, "bond_order": 0.89, "charge": 0.26, "angle_from_the_leaving_atom": 121}, {"atoms": "Si2–O8", "group": "OH", "length_ang": 1.826, "bond_order": 0.51, "charge": -0.92, "hydrogen_bonds_accepted": 1, "angle_from_the_leaving_atom": 86}]}, {"point": "saddle 2", "what": "Between the two ends of its descents, Si2–H5 breaks, H12 moves from O3 to O9 and H22 moves from O9 to H5.", "unstable_mode_per_cm": "481i", "that_mode_mostly_changes": ["H5–H22", "O9–H22", "Si2–H5"], "free_energy_at_25_C_kJ_per_mol": {"ωB97M-V": 37.4, "PBE0-D3(BJ)": 35.4, "r²SCAN-D4": 26.4, "LC-ωPBE-D3(BJ)": 45.6, "CCSD(T)": 46.7, "ωB97M-V in C-PCM": 30.6}, "energy_without_thermal_terms_by_ωB97M-V_kJ_per_mol": -20.0, "centre": "Si2", "centre's_charge": 1.44, "centre's_neighbours": [{"atoms": "Si2–H5", "group": "H, which leaves", "length_ang": 2.369, "bond_order": 0.15, "charge": -0.47}, {"atoms": "Si2–N1", "group": "NH₂", "length_ang": 1.737, "bond_order": 0.77, "charge": -1.02, "hydrogen_bonds_accepted": 1, "angle_from_the_leaving_atom": 79}, {"atoms": "Si2–O3", "group": "OH", "length_ang": 1.661, "bond_order": 0.73, "charge": -0.94, "hydrogen_bonds_accepted": 0, "angle_from_the_leaving_atom": 84}, {"atoms": "Si2–Si4", "group": "SiH₃", "length_ang": 2.332, "bond_order": 0.9, "charge": 0.27, "angle_from_the_leaving_atom": 68}, {"atoms": "Si2–O6", "group": "OH", "length_ang": 1.687, "bond_order": 0.67, "charge": -0.93, "hydrogen_bonds_accepted": 0, "angle_from_the_leaving_atom": 174}], "other_changing_bonds": [{"atoms": "H5–H22", "length_ang": 1.164, "bond_order": 0.35}, {"atoms": "O9–H22", "length_ang": 1.113, "bond_order": 0.53}]}, {"point": "the products' complex", "molecules": "Si₂H₆NO₂⁻ + H₂ + 3 H₂O", "free_energy_at_25_C_kJ_per_mol": {"ωB97M-V": -87.6, "PBE0-D3(BJ)": -81.2, "r²SCAN-D4": -94.5, "LC-ωPBE-D3(BJ)": -79.7, "CCSD(T)": -90.3, "ωB97M-V in C-PCM": -86.9}, "energy_without_thermal_terms_by_ωB97M-V_kJ_per_mol": -133.4, "centre": "Si2", "centre's_charge": 1.48, "centre's_neighbours": [{"atoms": "Si2–H5", "group": "H₂, which leaves", "length_ang": 3.938, "bond_order": 0, "charge": 0.01}, {"atoms": "Si2–N1", "group": "NH₂", "length_ang": 1.746, "bond_order": 0.73, "charge": -1.02, "hydrogen_bonds_accepted": 1}, {"atoms": "Si2–O3", "group": "O", "length_ang": 1.593, "bond_order": 0.98, "charge": -1.07, "hydrogen_bonds_accepted": 2}, {"atoms": "Si2–Si4", "group": "SiH₃", "length_ang": 2.361, "bond_order": 0.86, "charge": 0.23}, {"atoms": "Si2–O6", "group": "OH", "length_ang": 1.678, "bond_order": 0.68, "charge": -0.93, "hydrogen_bonds_accepted": 0}]}], "barrier": {"at_25_C_kJ_per_mol": {"ωB97M-V": 44.6, "PBE0-D3(BJ)": 49.2, "r²SCAN-D4": 47.7, "LC-ωPBE-D3(BJ)": 46.7, "CCSD(T)": 53.9, "ωB97M-V in C-PCM": 42.4}, "range_over_the_methods_kJ_per_mol": 11.5, "that_range_as_percent_of_ωB97M-V's_barrier": 26, "by_ωB97M-V_it_runs": "from the reactants' complex to saddle 1", "its_parts_by_ωB97M-V_kJ_per_mol": {"energy_in_a_vacuum": 34.1, "the_continuum": 6.6, "zero_point_energy": -1.1, "thermal_enthalpy": -3.5, "minus_T_times_entropy": 8.5}, "the_same_rise_by_the_structures'_B3LYP-D4_kJ_per_mol": 55.8}, "rates": [{"celsius": 25, "barrier_by_ωB97M-V_kJ_per_mol": 44.6, "log10_of_the_rate_per_second_with_1_mol_per_L_of_etchant": {"ωB97M-V": 5.0, "PBE0-D3(BJ)": 4.2, "r²SCAN-D4": 4.4, "LC-ωPBE-D3(BJ)": 4.6, "CCSD(T)": 3.3, "ωB97M-V in C-PCM": 5.4}, "log10_of_the_dilute_rate_constant_from_the_separate_reactants_by_ωB97M-V_L_per_mol_s": 5.8}, {"celsius": 80, "barrier_by_ωB97M-V_kJ_per_mol": 50.7, "log10_of_the_rate_per_second_with_1_mol_per_L_of_etchant": {"ωB97M-V": 5.4, "PBE0-D3(BJ)": 5.0, "r²SCAN-D4": 5.6, "LC-ωPBE-D3(BJ)": 4.3, "CCSD(T)": 4.4, "ωB97M-V in C-PCM": 5.7}}], "net_reaction": {"about": "That bond's reaction with the neutral reagent, between separate molecules in the continuum with no explicit water, each at 1 mol/L but for water, which is pure. Against eight measured equilibria, ωB97M-V's net reactions are 28 kJ/mol (109%) too favourable for the four in which HF replaces a borate's OH, and 6 (47%) off on average for the rest.", "smiles": "N[SiH](O)[SiH3] + O >> N[Si](O)(O)[SiH3] + [H][H]", "free_energy_at_25_C_kJ_per_mol": {"ωB97M-V": -86.3, "PBE0-D3(BJ)": -78.9, "r²SCAN-D4": -93.0, "LC-ωPBE-D3(BJ)": -81.5, "CCSD(T)": -85.0, "ωB97M-V in C-PCM": -93.8}, "energy_without_thermal_terms_by_ωB97M-V_kJ_per_mol": -74.6}, "other_saddles_or_held_points": {"about": "These are the structures' own B3LYP-D4 energies, with no thermal terms, above the reactants' complex. None is on the paths above.", "list": [{"between": ["an adduct", "a side reaction's product"], "is_a_saddle": true, "energy_kJ_per_mol": 29.9, "changing_bonds_ang": ["N–Si 2.12", "O–H 1.15", "O–H 1.29"]}, {"between": ["the products' complex", "an intermediate with the bond broken and a new group on the centre"], "is_a_saddle": true, "energy_kJ_per_mol": 34.5, "changing_bonds_ang": ["O–H 1.15", "H–H 1.12"]}, {"between": ["the products' complex", "an intermediate with the bond broken and a new group on the centre"], "is_a_saddle": true, "energy_kJ_per_mol": 44.6, "changing_bonds_ang": ["O–H 1.16", "H–H 1.10"]}, {"between": ["intermediate 1", "an adduct"], "is_a_saddle": true, "energy_kJ_per_mol": 52.6, "changing_bonds_ang": ["N–H 1.35", "O–H 1.18"]}, {"between": ["intermediate 1", "an intermediate with the bond broken and a new group on the centre"], "is_a_saddle": true, "energy_kJ_per_mol": 66.7, "changing_bonds_ang": ["Si–H 2.39"]}, {"between": ["an adduct", "an adduct"], "is_a_saddle": true, "energy_kJ_per_mol": 72.2, "changing_bonds_ang": ["Si–O 2.23", "O–H 1.40", "O–H 1.08"]}, {"between": ["an intermediate with the bond broken and a new group on the centre", "a side reaction's product"], "is_a_saddle": true, "energy_kJ_per_mol": 72.3, "changing_bonds_ang": ["N–Si 1.92", "Si–H 2.47"]}, {"between": ["the products' complex", "an adduct"], "is_a_saddle": true, "energy_kJ_per_mol": 74.5, "changing_bonds_ang": ["Si–H 2.15", "H–H 1.03", "O–H 1.22"]}, {"between": ["an adduct", "an adduct"], "is_a_saddle": true, "energy_kJ_per_mol": 76.0, "changing_bonds_ang": ["Si–O 2.45", "O–H 1.51", "O–H 1.04"]}, {"between": ["an intermediate with the bond broken and a new group on the centre", "an adduct"], "is_a_saddle": true, "energy_kJ_per_mol": 77.3, "changing_bonds_ang": ["Si–H 2.56"]}]}, "starts_in_the_search": 8181, "series": ["Si(SiH₃)(OH)R–H, in which what changes is the group R on the centre", "Si(SiH₃)(NH₂)(OH)–H with each etchant"], "structures_ang": {"the separate cluster": ["N -0.739 -1.439 0.769", "Si -0.156 -0.535 -0.562", "O -1.309 0.124 -1.582", "Si 1.218 1.164 0.304", "H -1.067 -0.982 1.619", "H -1.198 -2.340 0.639", "H 0.556 -1.468 -1.465", "H -1.874 0.830 -1.233", "H 2.437 0.593 0.938", "H 0.485 1.947 1.337", "H 1.648 2.105 -0.766"], "the reactants' complex": ["N -0.186 1.707 0.946", "Si 0.652 0.163 1.002", "O 0.471 -0.654 -0.373", "Si -0.116 -1.140 2.818", "H 2.070 0.563 1.273", "O -1.736 0.102 -1.759", "O -0.010 2.601 -1.771", "O 1.688 0.419 -2.461", "O -0.320 -3.174 -0.367", "H 0.175 2.423 1.580", "H -1.202 1.678 1.051", "H -0.022 -2.216 -0.359", "H 0.634 -2.419 2.982", "H -1.555 -1.502 2.654", "H -0.005 -0.410 4.116", "H -1.472 1.019 -1.955", "H 0.615 1.938 -2.136", "H -0.057 2.358 -0.810", "H 1.367 -0.046 -3.248", "H 1.248 -0.047 -1.684", "H -0.957 -0.231 -1.236", "H -1.282 -3.131 -0.265"], "saddle 1": ["N -1.333 0.263 -0.666", "Si 0.110 1.220 -0.881", "O 0.652 2.034 0.479", "Si 1.779 0.295 -2.235", "H -0.452 2.395 -1.632", "O 1.022 -0.614 0.501", "O -0.179 -0.587 2.868", "O -2.495 0.744 1.838", "O -0.079 -2.803 -0.325", "H -1.208 -0.747 -0.579", "H -2.076 0.455 -1.340", "H 1.035 1.372 1.083", "H 1.471 -1.115 -2.601", "H 1.954 1.029 -3.528", "H 3.114 0.308 -1.573", "H 1.987 -0.680 0.537", "H -1.009 -0.119 2.643", "H 0.319 -0.609 1.994", "H -2.451 1.696 2.011", "H -2.097 0.631 0.928", "H 0.398 -1.965 0.012", "H -0.462 -3.205 0.467"], "intermediate 1": ["N 0.384 1.077 0.278", "Si -0.214 -0.213 -0.789", "O 1.472 -0.863 -1.053", "Si -0.496 0.248 -3.094", "H -0.528 -1.556 -0.219", "O 0.477 -0.111 2.758", "O -2.369 -0.231 2.250", "O -1.954 0.206 -0.424", "O 2.441 -1.718 1.362", "H -0.226 1.886 0.398", "H 0.469 0.389 1.880", "H 2.085 -0.244 -1.478", "H 0.767 0.629 -3.800", "H -1.471 1.348 -3.379", "H -1.018 -0.941 -3.839", "H 2.131 -1.419 0.468", "H -1.450 -0.215 2.585", "H -2.264 -0.057 1.279", "H 0.797 0.526 3.414", "H -2.221 1.100 -0.685", "H 1.336 1.401 0.110", "H 1.852 -1.241 1.979"], "saddle 2": ["N 1.329 0.435 -1.205", "Si 0.078 -0.770 -1.180", "O -0.192 -1.470 0.301", "Si -1.897 -0.323 -2.336", "H -1.078 1.080 -0.256", "O 0.912 -1.996 -1.985", "O 1.023 1.110 3.267", "O 2.847 0.370 1.232", "O -1.220 0.469 1.926", "H 1.028 1.406 -1.160", "H 2.034 0.323 -1.936", "H -0.641 -0.914 0.979", "H -3.091 -0.433 -1.453", "H -1.876 1.041 -2.932", "H -2.156 -1.260 -3.483", "H 2.214 0.623 1.940", "H 1.108 0.492 4.009", "H 0.450 -2.842 -2.071", "H 0.150 0.887 2.845", "H 2.309 0.366 0.401", "H -2.140 0.561 2.219", "H -1.192 0.846 0.879"], "the products' complex": ["N 0.290 2.196 0.401", "Si 0.386 0.561 -0.205", "O 0.002 -0.503 0.917", "Si 2.511 0.057 -1.101", "H -0.771 -2.369 -2.568", "O -0.683 0.661 -1.495", "O 0.385 -3.072 0.433", "O -2.318 -0.357 2.118", "O -2.350 2.397 1.510", "H -0.036 -2.201 -2.682", "H 0.872 2.395 1.216", "H -1.410 -0.432 1.673", "H 2.980 1.076 -2.086", "H 2.540 -1.257 -1.809", "H 3.555 -0.013 -0.037", "H 0.438 2.941 -0.283", "H 0.171 -3.184 -0.505", "H -0.747 -0.131 -2.051", "H -2.156 -0.538 3.055", "H 0.243 -2.090 0.603", "H -1.447 2.401 1.103", "H -2.456 1.462 1.792"]}, "run_times": ["search by a learned potential (OrbMol-v2) plus a model of solvation, 4 runs (11 to 22 atoms): 76 to 1,170 s each on 16 vCPUs (AMD EPYC).", "convergence of saddles, with the descents to their ends, by B3LYP-D4 in C-PCM water, in PySCF, 11 runs (22 atoms): 268 to 947 s each on 8 vCPUs (AMD EPYC, Intel Xeon).", "relaxation of the lowest candidates by B3LYP-D4 in C-PCM water, in PySCF, 4 runs (22 atoms): 234 to 365 s each on 8 vCPUs (AMD EPYC, Intel Xeon).", "vibrations by B3LYP-D4 in C-PCM water, in PySCF, 5 runs (22 atoms): 382 to 502 s each on 16 vCPUs (AMD EPYC).", "relaxation of the lowest candidates by B3LYP-D4 in C-PCM water, in PySCF, 5 runs (2 to 12 atoms): 12 to 119 s each on 4 vCPUs (AMD EPYC).", "vibrations by B3LYP-D4 in C-PCM water, in PySCF, 5 runs (2 to 12 atoms): 4 to 168 s each on 4 vCPUs (AMD EPYC).", "search by a learned potential (OrbMol-v2) plus a model of solvation, 2 runs (2 to 3 atoms): 10 to 13 s each on 4 vCPUs (AMD EPYC).", "def2-TZVPD single points in PySCF, in four functionals in SMD water, and in ωB97M-V also in C-PCM and a vacuum, 10 runs (2 to 22 atoms): 5 to 487 s each on 4 vCPUs (AMD EPYC, Intel Xeon)."]}